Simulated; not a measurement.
{"formula": "Pt2CoGe", "space_group": "Fmmm", "property": "relaxed structure and formation energy", "method": {"name": "r²SCAN", "program": "our DFT code", "known_error": "On magnetic metals in our tests, it missed measured formation enthalpies by 0.08 eV per atom and volumes by 2% on average. Its competing phases and elements may have used any of our builds. Put on one zero, their energies agreed within 0.13 meV per atom in nine of ten, but about one magnetic run in fifty ended in another state."}, "notes": ["A learned potential took the relaxation's first steps, and DFT finished it. No distortion of lower symmetry was looked for, except any that an order of spins or orbitals brings, so the crystal may be unstable against one.", "The values with spin–orbit coupling rest on a further run, with no atom moved and the spins started along c. All the others leave it out. In our tests on six compounds, our DFT code and VASP differed by 0.01 eV per atom on average in the coupling's effect on the formation energy.", "The hull is built from a list of measured and predicted phases of these elements, in the same method. Most of those were relaxed by a learned potential and then loosely by DFT, which in a few left the potential's cell as it was.", "In our tests the cohesive energies of 22 transition metals missed by 0.4 eV per atom on average, and a compound carries its elements' errors in proportion.", "The states at the Fermi level are averaged over about 0.1 eV.", "A label such as Pt1 counts that element's sites, in the structure's order.", "The formation energy is relative to fcc Pt, ferromagnetic fcc Co (lower in r²SCAN than its usual form) and diamond Ge.", "Our list of phases has no other structure of this formula, so none was compared.", "r²SCAN puts the magnetic metals Cr, Fe and Co too low in energy beside many of their compounds, so one that has been made can seem unstable, most of all where that element is among its competing phases. In our tests, the formation energies of CoSb, Co₂P, Zr₂Co, HfCo₂, FeGe, FeSi and Cr₃Si lay about 0.1 to 0.2 eV per atom above measured ones, but those of Pt's alloys with Cr or Fe (CrPt₃, FePt, FePt₃ and Fe₃Pt) lay about as far below.", "r²SCAN can give a metal moments that are too large, or that the real one lacks, and can choose the wrong order."], "structure": {"cell": {"a": 7.477, "b": 7.57, "c": 7.973}, "sites": [["Pt", "8f", 0.25, 0.25, 0.25], ["Pt", "8g", 0.1943, 0, 0], ["Co", "8h", 0, 0.3076, 0], ["Ge", "8i", 0, 0, 0.2589]], "relaxed_in": "r²SCAN", "before_relaxation": {"source": "a calculated one from the Alexandria database", "space_group": "Fmmm", "cell": {"a": 7.524, "b": 7.56, "c": 8.028}, "sites": [["Pt", "8f", 0.25, 0.25, 0.25], ["Pt", "8g", 0.1919, 0, 0], ["Co", "8h", 0, 0.3117, 0], ["Ge", "8i", 0, 0, 0.2617]]}}, "values": {"formation_energy_eV_per_atom": -0.241, "energy_above_hull_meV_per_atom": 90, "cohesive_energy_eV_per_atom": 5.23, "band_gap_eV": 0.0, "states_at_fermi_level_per_eV_per_atom": 0.22, "unenhanced_sommerfeld_coefficient_mJ_per_K2_per_mol_of_atoms": 0.52, "density_g_per_cm3": 15.36, "volume_Å3_per_atom": 14.1, "magnetic_order": "antiferromagnetic", "kind_of_order_is_decided_in_this_method": true, "net_moment_μB_per_formula_unit": 0.0, "formation_energy_with_spin_orbit_eV_per_atom": -0.216, "band_gap_with_spin_orbit_eV": 0.0, "states_at_fermi_level_with_spin_orbit_per_eV_per_atom": 0.23, "dimensions_of_bonding": 3, "is_polar": false, "nearest_neighbours_Å": {"Co–Ge": 2.41, "Pt–Ge": 2.52}, "neighbours": {"Pt1": "4 Ge at 2.66 Å, 4 Co at 2.77 Å and 4 Pt at 2.78 Å [distorted cuboctahedron]", "Pt2": "4 Ge (2 at 2.52 and 2 at 2.99 Å), 4 Co (2 at 2.71 and 2 at 2.74 Å) and 5 Pt (4 at 2.78 and 1 at 2.91 Å)", "Co": "2 Ge at 2.41 Å (106° apart), 8 Pt (2 at 2.71, 2 at 2.74 and 4 at 2.77 Å) and 1 Co at 2.91 Å", "Ge": "2 Co at 2.41 Å and 8 Pt (2 at 2.52, 4 at 2.66 and 2 at 2.99 Å)"}, "shortest_distances_of_other_pairs_Å": {"Ge–Ge": 3.74}, "lowest_mixture_of_other_formulas": [{"formula": "Pt2Ge", "space_group": "I4/mmm", "share_of_atoms": 0.5, "formation_energy_eV_per_atom": -0.428, "structure_is_by_analogy": true}, {"formula": "Co3Pt", "space_group": "P6_3/mmc", "share_of_atoms": 0.333, "formation_energy_eV_per_atom": -0.117, "structure_is_from": "the Materials Project"}, {"formula": "PtGe", "space_group": "Pnma", "share_of_atoms": 0.167, "formation_energy_eV_per_atom": -0.471, "structure_is_from": "the Materials Project"}], "energy_above_that_mixture_meV_per_atom": 90}, "notes_on_the_results": {"notes": ["The relaxed crystal is itself among the listed phases, one built by analogy with a form of Pt₂NiGe.", "It has no gap, as the valence and conduction bands overlap, by at least 0.21 eV.", "With spin–orbit coupling it has no gap, as the valence and conduction bands overlap by at least 0.16 eV. Without it there is none, as they overlap by at least 0.21 eV. The two overlaps come from different k-points, so a change in them needn't all be the coupling's."]}, "run_times": {"relaxation_and_ground_state": ["The learned potential PET-OMat, first guess at the structure, which DFT may not use (8 atoms): 10 s on 4 vCPUs (AMD EPYC).", "Our DFT code, r²SCAN single point, 5 runs (8 atoms): from 12 s (432 k-points, light settings) to 27 s (432 k-points, spin-polarised, light settings) on 4 vCPUs (AMD EPYC), summing to 98 s.", "Our DFT code, r²SCAN single point, 10 runs (spin-polarised): from 15 s (16 atoms, 216 k-points, light settings) to 47 s (16 atoms, 256 k-points, light settings) on 16 vCPUs (AMD EPYC), summing to 4.2 min.", "Our DFT code, r²SCAN relaxation, 4 runs (spin-polarised): from 14 s (8 atoms, 7×7×7 k-mesh, 6 steps) to 33 s (16 atoms, 192 k-points, 6 steps) on 16 vCPUs (AMD EPYC), summing to 1.7 min.", "Our DFT code, r²SCAN single point with band energies, 3 runs (16 atoms, 392 k-points, spin-polarised): from 49 s (bands at 81 k-points) to 76 s (bands at 35 k-points) on 16 vCPUs (AMD EPYC), summing to 3.0 min.", "Our DFT code, r²SCAN single point with density of states (16 atoms, 108 k-points, 864-point k-mesh for the density of states, spin-polarised): 36 s on 16 vCPUs (AMD EPYC).", "Our DFT code, r²SCAN+SOC single point with density of states (16 atoms, 108 k-points, 864-point k-mesh for the density of states): 2.0 min on 16 vCPUs (AMD EPYC).", "Our DFT code, r²SCAN+SOC single point with band energies (16 atoms, 108 k-points, bands at 13 k-points): 51 s on 16 vCPUs (AMD EPYC).", "Together these used 3.4 vCPU-hours."]}}